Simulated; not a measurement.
{"formula": "CaRuZn3", "space_group": "Cmcm", "property": "Mössbauer parameters", "of": {"nucleus": "99Ru"}, "method": {"name": "r²SCAN", "program": "dft", "known_error": "In our tests its isomer shifts missed 11 measured ones by 0.06 mm/s on average, of a range of 1.9."}, "notes": ["The parameters are for atoms at rest. Velocities are for the γ ray of 89.4 keV. The coupling is eQVzz, for the excited level's tabulated quadrupole moment Q of +231 mb (Stone, IAEA, INDC(NDS)-0833, 2021).", "The isomer shift is against Ru metal, from the density at the nucleus by a straight line that is fitted to the measured shifts of 11 sites. Four of those are complex ions, which we calculated in salts of our own choice. We haven't compared this nucleus's calculated couplings with measured ones."], "values": {"sites": {"Ru": {"isomer_shift_mm_per_s": -0.17, "quadrupole_coupling_mm_per_s": -0.18, "Vzz_1e21_V_per_m2": -2.3, "asymmetry": 0.2, "Vzz_axis": "at 56° to its shortest bond (to Ru)"}}}, "structure": {"cell": {"a": 5.672, "b": 12.229, "c": 5.091}, "sites": [["Ca", "4c", 0, 0.4005, 0.25], ["Ru", "4a", 0, 0, 0], ["Zn", "4c", 0, 0.8101, 0.25], ["Zn", "8g", 0.2293, 0.1501, 0.25]], "relaxed_in": "r²SCAN", "starting_structure": "a calculated one from the Alexandria database"}, "ground_state": {"method": "r²SCAN", "program": "dft", "energy_above_hull_meV_per_atom": 69, "magnetic_order": "none"}, "notes_on_the_results": {"notes": ["By Löwdin's projections, Ru's d orbitals hold 7.72 electrons, and dxy + dx²−y² − (dxz + dyz)/2 − dz² is 0.00, with z along the axis of Vzz. These counts move charge from anions to cations, so they compare only between sites with like neighbours, and to about 0.03 electron. A positive imbalance makes Vzz more positive, but uneven p orbitals, which aren't counted, often outweigh it."]}, "run_times": {"this_property": ["r²SCAN single point with electric field gradients, 2 runs (10 atoms): 18 s (1,080 k-points) and 22 s (2,160 k-points) on 16 vCPUs.", "r²SCAN single point (10 atoms, 504 k-points): 27 s on 4 vCPUs (AMD EPYC).", "Together these used 12 vCPU-minutes."]}}